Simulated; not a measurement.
{"material": "amorphous C₃₇Si₃₂N₃₁ at 2.604 g/cm³", "nominal_atomic_percent": {"C": 37.0, "N": 31.0, "Si": 32.0}, "how_its_cells_were_made": "Learned potentials (NEPs) cooled 6 melts of about 100 atoms (starting temperature 3900 to 4600 K) at 8.6 to 10 K/ps, at the stated density. Of several coolings of each, the amorphous one of lowest energy was annealed by the learned potential PET-MAD. The amorphous ones were 6 from NEP89. VASP, in r²SCAN+rVV10 without spin, then relaxed each glass's atoms at 0 K. Springs hindered gas molecules from forming while it was hot. The density is an input. So fast a quench leaves far more dangling bonds than a real film has, and the composition may really crystallise or unmix.", "cell": "Number 3 of 6. One cell's values scatter about the glass's.", "atoms_in_the_cell": {"C": 36, "N": 30, "Si": 31}, "structure": {"method": "A learned potential's quench, last relaxed in r²SCAN+rVV10 by our DFT code.", "cubic_cell_side_angstrom": 10.319, "positions_angstrom": {"C": [[3.28, 9.58, 2.0], [4.65, 1.75, 2.42], [1.91, 5.77, 5.83], [8.36, 8.8, 6.69], [10.2, 2.79, 6.09], [0.61, 7.89, 5.63], [0.56, 7.87, 9.97], [6.09, 4.9, 10.25], [8.5, 8.31, 5.35], [2.39, 0.19, 1.29], [4.58, 3.08, 0.35], [5.78, 3.75, 0.75], [4.0, 3.33, 9.41], [6.49, 3.24, 1.85], [1.31, 8.02, 2.07], [3.98, 2.16, 1.26], [0.93, 8.65, 0.81], [7.35, 7.95, 4.64], [5.63, 4.94, 8.95], [5.99, 2.13, 2.56], [1.94, 3.46, 8.04], [1.17, 10.04, 0.72], [9.51, 8.63, 7.51], [2.66, 3.0, 9.19], [4.91, 3.77, 8.31], [1.76, 7.02, 5.24], [7.11, 9.18, 7.29], [9.67, 7.22, 3.54], [0.36, 6.99, 2.6], [2.83, 1.49, 0.82], [2.15, 1.99, 10.03], [0.44, 8.26, 7.0], [9.78, 7.94, 4.79], [8.99, 2.82, 6.68], [5.62, 6.34, 8.37], [2.54, 8.39, 2.53]], "N": [[4.39, 1.11, 7.24], [8.77, 3.78, 9.29], [10.23, 1.29, 8.43], [3.53, 5.55, 3.55], [7.19, 1.46, 8.51], [8.37, 3.79, 4.3], [5.35, 9.92, 9.36], [3.35, 8.6, 8.21], [2.44, 6.34, 8.81], [5.65, 10.21, 4.11], [10.2, 1.67, 3.59], [4.87, 7.54, 0.26], [9.03, 4.56, 1.9], [7.55, 7.49, 1.46], [3.39, 3.24, 5.39], [4.68, 7.61, 4.33], [8.35, 10.27, 2.42], [7.82, 5.23, 6.9], [6.16, 9.82, 1.49], [8.21, 6.68, 9.35], [0.11, 5.68, 8.3], [6.64, 5.65, 3.21], [0.99, 4.25, 3.62], [2.99, 0.38, 4.77], [5.33, 5.36, 5.68], [6.19, 2.91, 6.17], [9.74, 1.98, 0.75], [0.76, 4.75, 0.6], [8.23, 9.43, 9.96], [5.86, 9.08, 6.73]], "Si": [[4.13, 7.15, 9.02], [5.8, 2.15, 7.67], [5.15, 5.94, 4.07], [3.06, 7.25, 3.89], [9.55, 1.14, 2.25], [3.07, 1.5, 5.99], [0.91, 6.02, 9.8], [1.6, 5.14, 7.55], [8.75, 5.31, 8.4], [7.02, 10.13, 8.94], [2.49, 4.52, 4.52], [7.76, 6.99, 3.11], [0.54, 1.15, 9.99], [8.76, 2.26, 8.37], [9.58, 3.72, 0.48], [1.1, 2.04, 7.23], [1.73, 8.01, 8.34], [4.04, 0.34, 3.51], [4.72, 3.89, 6.3], [10.07, 3.15, 4.29], [4.85, 9.21, 0.65], [7.69, 3.73, 5.88], [7.64, 4.27, 2.85], [6.4, 6.17, 6.74], [5.78, 8.75, 4.94], [4.54, 9.83, 7.85], [9.15, 8.13, 9.25], [7.7, 9.17, 1.24], [6.64, 6.69, 10.31], [6.67, 0.45, 2.86], [0.33, 5.16, 2.26]]}}, "density": {"method": "It's an input.", "g_per_cm3": 2.6}, "pressure": {"method": "The static pressure at that density, in r²SCAN+rVV10 by our DFT code.", "known_error": "It was within 1.5 GPa of VASP's in 19 films. It depends on the quench, and isn't a prediction of a deposited film's stress.", "gpa": -1.7}, "thermal_conductivity": {"method": "Calculated by the harmonic theory of Allen and Feldman, in r²SCAN+rVV10 without spin, by our plane-wave PAW DFT code. That relaxed the cell's atoms again at its volume, to 0.003 eV/Å, and found its force constants by perturbation theory, at 500 eV and the k-point (¼, ¼, ¼). They were interpolated to 4×4×4 wavevectors. The long-ranged forces of the Born charges are left out in this cell, where the filled and empty levels at that k-point, which may be a defect's, lie within 0.5 eV, and the levels there are smeared by 0.05 eV. A mode's diffusivity sums its couplings to the others by the heat flux, and we gave that sum's delta function a Gaussian's standard deviation of 2.1 meV, which is four spacings of the lower half of the modes. The modes have Bose–Einstein statistics, and the structure is frozen at every temperature. Anharmonicity, the long free paths of sound waves, any electrons' heat and a film's interfaces are left out.", "known_error": "It failed its check, and can read far too low. For 17 films of silicon nitride, silicon and carbon at room temperature, it gave a median 0.7 of the measured value, and 0.4 to 1.0 for eight in ten. It told them apart no better than one constant does. Hydrogenated silicon came out at a third of the measured value, and a bulk diamond-like carbon at under a tenth. Three carbon films read 0.8 to 1.5 at room temperature, and 0.4 to 0.9 at 100 K.", "cautions": ["Some of these results are doubtful; see the notes after them."], "at_300_k_w_per_m_k": 1.16, "along_x_y_and_z_at_300_k_w_per_m_k": [1.22, 1.07, 1.18], "by_temperature_w_per_m_k": {"100 K": 0.425, "150 K": 0.693, "200 K": 0.898, "250 K": 1.05, "300 K": 1.16, "400 K": 1.29, "500 K": 1.37, "600 K": 1.42}, "notes_on_the_results": {"cautions": ["In this cell, halving or doubling the Gaussian changes the value at 100 K by 12%."]}}, "run_times": ["r²SCAN+rVV10 relaxation, perturbation theory and Allen–Feldman sums in our DFT code (97 atoms): 465 s on 16 vCPUs (AMD EPYC)."]}